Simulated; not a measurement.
{"step": "Si2H6* → 2 SiH3*", "covered_by": "Cl*, 10 in the cell, or 8.5 a nm²", "face": "CoSi(100)", "about": "Part of a network of reactions for the thermal atomic layer deposition of CoSi on itself. The slab was cut from the crystal at rev-vdW-DF2's lattice (a = 4.419 Å), and is 7.5 Å thick, with its lowest 50% of atoms held and Co and Si outermost. In rev-vdW-DF2 it had the lowest surface energy, by only 1 to 3%, of 29 endings of 6 low-index faces that aren't polar, each in its smallest cell, at chemical potentials midway between those of the film's equilibria with its two neighbouring solids. In rev-vdW-DF2's tests of this slab with Cl, CO and an adatom, a finer k-mesh than the energies' moved an energy of adsorption by up to 0.008 eV (0.5%), a wider cell (where the site was the same) by 0.005 eV (0.3%), and more held layers by 0.01 eV (0.7%), where the percentages are of those energies' mean size. The clean slab has no moment in rev-vdW-DF2, but r²SCAN+rVV10 has a magnetic state that is 20 meV an atom lower, which isn't used.", "method": "Plane-wave PAW DFT in our DFT code. rev-vdW-DF2 made the structures and vibrations, from starts that learned potentials proposed, and r²SCAN+rVV10, optB88-vdW and RPBE are single points on those structures. optB88-vdW is close kin to rev-vdW-DF2, so their agreement shows little. RPBE has no dispersion, so it binds large fragments too weakly, to the slab and to each other. A star marks what is adsorbed. Energies are electronic, with no zero-point energy unless they say so. PET-MAD ran with D3 dispersion. The slab is Co48Si48, with its lowest 48 atoms held, in a cell of 1.17 nm² by 27.5 Å, with a dipole correction. Its k-mesh is 2×2 shifted for structures and 3×3 for energies, which are extrapolated from a Gaussian smearing of 0.2 eV. Each energy had a search for lower electronic states. rev-vdW-DF2's also tested for a magnet, and the other methods have spin only where it found one. In a bond or a structure the slab's atoms are marked (s) and the layer's (l), and z is from the slab's highest atom under the layer alone. Atoms count as bonded within 1.22 times the sum of their covalent radii plus 0.1 Å, and hollows of different stacking aren't told apart. Wavenumbers are with the slab held still, so by the reduced mass the stretch of a bond to one of its atoms is too low, by up to about half where that atom is much the lighter. The layer is held still too, so the stretch of a heavy atom's bond to one of its light atoms can be several times too low. The layer's copies are spectators, and whatever the equation names is added to them. Every structure has that same count, which stay whole on the slab but are arranged anew, and its energy is taken against the layer alone, as its own search arranged it, which needn't be the lowest way. What is added can squeeze the spectators into the rest of a small cell, which can cost more than on a wide face at this coverage. Only a metal atom that is added, bare or in a complex, may bond to spectators, and not if one of its ligands is their like. Any other bond to one counts as another species, and so as another step. Whether such a layer would form, or last at a process's temperature, isn't tested here. Each reactant and product is at its lowest found, in a cell of its own with the whole layer. But Si2H6* was sought by landing the free molecule, so a lower form may lie behind a barrier. A path may pass through such a form, and the values still count from the given one.", "the_layer_alone_in_rev-vdW-DF2": {"copies_by_their_bonds": {"Cl to 1 Co and 1 Si": 8, "Cl to 1 Si": 2}, "it_rebuilds_the_face": "It moves atoms of the slab by up to about 1.1 Å."}, "search": "The learned potential PET-MAD began 36 scans and 80 guesses with the bonds half made, tried tops in 64 further arrangements of the spectators, and refined the lowest.", "known_errors": ["Against 15 barriers of small molecules on Ru, Rh, Ir and NiAl, derived from measurements (three are those of functionals that match molecular beams, one of them RPBE), the mean absolute error was 0.41 eV (46% of the mean size) in rev-vdW-DF2, 0.50 (55%) in r²SCAN+rVV10, 0.35 (39%) in optB88-vdW and 0.16 (18%) in RPBE. On average rev-vdW-DF2 put the 7 from the gas 0.56 eV (77%) too low, the 5 splittings on the surface 0.29 eV (31%) too low and the 3 recombinations 0.28 eV (22%) too high. In rev-vdW-DF2, 29 differences between them of over 0.2 eV (0.87 on average) were 58% off, and 86% had the right sign. So rev-vdW-DF2 missed our pass mark (0.2 eV and 25%, with differences under 50% off and 85% right in sign). RPBE met it. Trends between faces are barely tested. No measured case had a halogen, a precursor or a large ligand, or was on Mo or a silicide.", "That check is of clean faces. Among spectators only two values were checked, water's binding among O on Ru and CO's barrier to burning among O on Rh (with 0.44 of a layer, against the measured 0.5), and the mean absolute error was 0.18 eV (20% of the mean size) in rev-vdW-DF2, 0.33 (37%) in r²SCAN+rVV10, 0.18 (21%) in optB88-vdW and 0.27 (30%) in RPBE. These are too few for a pass.", "A lower arrangement may exist. A fragment that is no step's reactant has seldom had such a start.", "Of 161 random states and tops on covered faces, a search twice as long from another seed found one lower by over 0.1 eV for 29 (18%), by 1.12 eV at most, and only a higher one for 25. It found one for 1 of the 2 that had none.", "In 14 random cases with no spin in the narrower cells, VASP's r²SCAN+rVV10 gave the saddles' heights over their two ends within 0.008 eV of this program's on average (1.0% of their mean size), and 0.04 eV at worst."], "outcome": "Its barrier is unknown, which doesn't show that the step is slow. The search with the potential found no path from these reactants to these products. That may mean that the layer leaves it no room or reacts with it, or only that the search failed.", "reaction_energy_eV": {"covered": {"rev-vdW-DF2": -0.02, "r²SCAN+rVV10": -0.25, "optB88-vdW": 0.49, "RPBE": 1.57, "range": "1.82 eV, 312% of their mean size (0.74 eV without RPBE)", "signs": "differ"}, "clean": {"rev-vdW-DF2": -0.26, "r²SCAN+rVV10": -0.35, "optB88-vdW": -0.13, "RPBE": -0.09}}, "notes": ["Si2H6* is bound differently on the clean face (Si to 1 Co and 1 Si (×2); H to 1 Co (×2)), so the two faces' values are of unlike states."], "doubts": ["Some of these results are doubtful; see the notes after them."], "notes_on_the_results": {"doubts": ["Si2H6*, with the layer, moves an atom of the slab by about 1.14 Å, so it doesn't simply lie on the face as that was cut.", "On PET-MAD 18 of 112 starts of Si2H6* broke up, so it may split where it reaches the slab, as most of those starts put it in a ready hole in the layer. Its state is only the lowest that stayed whole.", "In rev-vdW-DF2 1 of 3 starts of Si2H6* on the clean face didn't stay as they were. The lowest of those became SiH3SiH2* + H*, 0.05 eV above the given state, which may be short-lived.", "On PET-MAD 16 of 40 starts of Si2H6* on the clean face broke up, so it may split as it lands. Its state is only the lowest that stayed whole.", "SiH3*, with the layer, moves an atom of the slab by about 1.15 Å, so it doesn't simply lie on the face as that was cut."]}, "run_times": ["a search for a fragment's layers with the learned potential PET-MAD (114 atoms): 3,923 s on 16 vCPUs (AMD EPYC).", "anneals by molecular dynamics, and relaxations with a learned potential, and not DFT (106 atoms): 85 s on one shared H100.", "relaxations with a learned potential, and not DFT (106 atoms): 1 s on one shared H100.", "rev-vdW-DF2 relaxation of a slab in our DFT code, 4 runs (106 atoms): 100 to 143 s each on 16 vCPUs (AMD EPYC).", "rev-vdW-DF2 single point on a slab in our DFT code, with a search for lower electronic states (106 atoms): 604 s on 16 vCPUs (AMD EPYC).", "a search for a fragment's poses with the learned potential PET-MAD (104 atoms): 581 s on 16 vCPUs (AMD EPYC).", "a search for a step's saddles with the learned potential PET-MAD, 2 runs (104 to 114 atoms): 1,482 to 2,327 s each on 16 vCPUs (AMD EPYC).", "a search for a fragment's poses among spectators with the learned potential PET-MAD (114 atoms): 1,603 s on 16 vCPUs (AMD EPYC)."]}